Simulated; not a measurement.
{"formula": "CoTa2O6", "space_group": "P4_2/mnm", "property": "the electronic and static permittivities, Born charges and optical vibrations at Γ", "method": {"name": "the dielectric response, starting from the crystal as relaxed in r²SCAN+rVV10", "program": "our DFT code", "run_in": "r²SCAN+rVV10, with HSE06's ε∞", "by_quantity": ["birefringence: HSE06, on the structure from r²SCAN+rVV10, of the electrons alone, at long wavelengths; in size", "electronic permittivity: HSE06, on the structure from r²SCAN+rVV10", "refractive index: HSE06, on the structure from r²SCAN+rVV10, of the electrons alone, at long wavelengths"], "in_general": "Perturbation theory gives the electronic permittivity and, except in most magnets, the Born charges. Where it can't take the ground state's functional, another stands in. Harmonic vibrations give the ions' part. Against measurements, r²SCAN's electronic permittivity was typically 5% off (HSE06's 2%), at worst 31% high or 66% low, and the top frequency 3%. Across 120 crystals, r²SCAN's static permittivity was typically 4% off below 20, and 21% above. Our DFT code gives the electrons' response and force constants. A repeat uses VASP. Our own scripts take slopes where runs give only forces or Berry phases, impose symmetry and sum rules, find the modes, and apply Gonze and Lee's formulas."}, "caution": "Some of these results are doubtful; see the notes after them.", "values": {"electronic_permittivity": "4.86 (in HSE06, on the structure from r²SCAN+rVV10)", "static_permittivity": 30.1, "refractive_index": "2.204 (in HSE06, on the structure from r²SCAN+rVV10)", "birefringence": "0.08 (in HSE06, on the structure from r²SCAN+rVV10)", "lowest_optical_vibration_at_Γ_in_cm⁻¹": "36 (in r²SCAN+rVV10)", "highest_vibration_at_Γ_without_the_longitudinal_shift_in_cm⁻¹": "888 (in r²SCAN+rVV10)", "highest_vibration_at_Γ_with_the_longitudinal_shift_in_cm⁻¹": 888}, "structure": {"cell": {"a": 4.732, "c": 9.103}, "sites": [["Co", "2a", 0, 0, 0], ["Ta", "4e", 0, 0, 0.3308], ["O", "4f", 0.3094, 0.3094, 0], ["O", "8j", 0.2957, 0.2957, 0.3249]], "relaxed_in": "r²SCAN+rVV10", "starting_structure": "a measured one from the Crystallography Open Database"}, "notes_on_the_results": {"notes": ["Our DFT code calculated the vibrations at Γ and the Born charges in r²SCAN+rVV10, from the forces and the Berry phases with atoms moved, for the relaxed crystal, in its magnetic order and averaged over that order's domains. Perturbation theory here doesn't take that functional with spin, so the electronic permittivity is HSE06's, on the same structure. The field's k-mesh was a little too coarse. So the response is corrected by half of the change that PBEsol+U shows from that mesh to a converged one, since HSE06's electronic permittivity changed by about that share in our tests. Uncorrected, its mean is 4.80. In our tests HSE06's electronic permittivity was 5% below the measured one in MnO, and 7 to 25% below PBEsol+U's in four oxides.", "Electronic permittivity ε∞, with the ions held: 4.74 in the plane of a and b and 5.09 along c, with a mean of 4.86. Well below the gap and above the vibrations, the mean gives a refractive index of 2.204, and the birefringence is 0.080, with the higher index for a field along c.", "Born charges in e, as means over directions: Co +2.26 (principal values +1.88, +2.01 and +2.90), Ta +7.43 (principal values +6.30, +7.99 and +8.01), O1 −2.74 (principal values −3.94, −3.04 and −1.25), O2 −2.91 (principal values −5.25, −2.19 and −1.30).", "Static permittivity, with the ions free and the cell held: 29.9 in the plane of a and b and 30.5 along c, with a mean of 30.1. Of the 25.2 that the ions add to the mean, 12.6 comes from the vibration at 220 cm⁻¹ (kinetic energy 75% O, 14% Co and 11% Ta) and 7.36 from that at 290 cm⁻¹ (76% O and 15% Co). The lowest vibration that adds 0.1 or more is at 129 cm⁻¹ (58% Co and 37% Ta), and adds 0.25. The polar vibrations' mean frequency, weighted by what each adds and taken over inverse squares, is 247 cm⁻¹.", "Optical vibrations at Γ, without the longitudinal shift, run from 36 to 888 cm⁻¹, and number 51. The lowest one's kinetic energy is 99% Ta, and the highest one's 99% O. With the field that a long polar wave brings, the polar vibrations reach 875 cm⁻¹ at most, so the highest frequency is still the 888 of one that isn't polar.", "For comparison, the crystal was relaxed again and calculated wholly in PBEsol, with a U of 3.32 eV on Co, without dispersion forces. Its volume there is 0.7% larger. That gives a mean electronic permittivity of 5.88 and a static one of 32.2, with the lowest vibration at 36 cm⁻¹."], "on_the_method": {"caveats": ["Our DFT code calculated the vibrations at Γ and the Born charges in r²SCAN+rVV10, from the forces and the Berry phases with atoms moved, for the relaxed crystal, in its magnetic order and averaged over that order's domains. Perturbation theory here doesn't take that functional with spin, so the electronic permittivity is HSE06's, on the same structure. The field's k-mesh was a little too coarse. So the response is corrected by half of the change that PBEsol+U shows from that mesh to a converged one, since HSE06's electronic permittivity changed by about that share in our tests. Uncorrected, its mean is 4.80. In our tests HSE06's electronic permittivity was 5% below the measured one in MnO, and 7 to 25% below PBEsol+U's in four oxides."]}}, "run_times": {"this_calculation": ["Our DFT code, r²SCAN+rVV10 finite-difference Γ-point phonons with their ground state (36 atoms, 32 k-points, spin-polarised): 2.0 h on 16 vCPUs (AMD EPYC).", "Our DFT code, r²SCAN+rVV10 single point with Berry-phase polarisation, 31 runs (36 atoms, 72 k-points, spin-polarised): 3.3 to 11 min each on 16 vCPUs, summing to 2.9 h.", "Our DFT code, HSE06 single point (36 atoms, 12 k-points, spin-polarised): 66 s on 16 vCPUs (AMD EPYC).", "Our DFT code, HSE06 DFPT permittivity and Born charges with their ground state (36 atoms, 12 k-points, spin-polarised): 53 min on 32 vCPUs (AMD EPYC).", "Our DFT code, PBEsol+U single point, 2 runs (36 atoms, 24 k-points, spin-polarised): 22 to 44 s each on 4 vCPUs (AMD EPYC).", "Our DFT code, PBEsol+U single point, 2 runs (36 atoms, 90 k-points, spin-polarised): 23 to 24 s each on 16 vCPUs (AMD EPYC).", "Our DFT code, PBEsol+U search for the lowest filling of the orbitals (36 atoms, 12 k-points, spin-polarised, light settings): 2.7 min on 4 vCPUs (AMD EPYC).", "Our DFT code, PBEsol+U single point with band energies, 6 runs (36 atoms, 90 k-points, spin-polarised): from 26 s (bands at 19 k-points) to 64 s (bands at 55 k-points) on 16 vCPUs (AMD EPYC), summing to 3.9 min.", "Our DFT code, PBEsol+U DFPT permittivity and Born charges with their ground state, 2 runs (36 atoms, spin-polarised): 2.1 min (12 k-points) and 8.9 min (32 k-points, 32-point k-mesh for the field's response in a reduced basis) on 16 vCPUs (AMD EPYC).", "Our DFT code, PBEsol+U relaxation (36 atoms, 24 k-points, spin-polarised, 6 steps): 63 s on 16 vCPUs (AMD EPYC).", "Our DFT code, PBEsol+U DFPT Γ-point phonons, permittivity and Born charges with their ground state (36 atoms, 32 k-points, 32-point k-mesh for the field's response in a reduced basis, spin-polarised): 73 min on 16 vCPUs (AMD EPYC).", "Together these used 131 vCPU-hours."]}}